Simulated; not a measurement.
{"formula": "SmScGe2O7", "space_group": "C2", "property": "effective masses", "method": {"name": "r²SCAN without spin–orbit coupling or phonons, as the bare bands' conductivity masses, averaged over each edge's carriers at 300 K", "program": "Our DFT code and BoltzTraP2 26.3.1", "known_error": "We have no test with 4f electrons in the core, and in our tests against HSE06 with spin–orbit coupling, r²SCAN's mean masses were 8% off for the electrons of 12 semiconductors and 13% off for the holes of nine, which were mostly too light."}, "notes": ["A carrier's mass is the harmonic mean over directions.", "The distance to the next band is the least at one k-point, among the states within 0.1 eV of the edge.", "Real 4f levels, which are left out, can lie within the gap, and then take the place of a band edge.", "The remaining notes are on the crystal's structure and ground state.", "Sm is calculated as trivalent, with its 4f electrons held in the core, so their moment and levels are left out. Its PAW file is pslibrary's, regenerated with an added f projector that was set by agreement with VASP.", "Sm's empty 4f level may really lie below the conduction band, and narrow the gap.", "The gap in r²SCAN is usually too narrow, unless a real 4f level lies inside it."], "structure": {"cell": {"a": 6.935, "b": 8.843, "c": 4.867, "beta": 100.69}, "sites": [["Sm", "2a", 0, 0, 0], ["Sc", "2a", 0, 0.602, 0], ["Ge", "4c", 0.2264, 0.2849, 0.4188], ["O", "2b", 0, 0.2192, 0.5], ["O", "4c", 0.1075, 0.7924, 0.2673], ["O", "4c", 0.2077, 0.451, 0.2218], ["O", "4c", 0.2306, 0.6314, 0.7887]], "relaxed_in": "r²SCAN", "starting_structure": "a calculated one from the Alexandria database"}, "values": {"electron_mass_mₑ": 0.49, "electron_masses_by_direction_mₑ": {"at 21° from c": 0.43, "across that direction": 0.53}, "electron_density_of_states_mass_mₑ": 0.48, "effective_density_of_conduction_states_at_300_K_per_cm3": 8.4e+18, "conduction_bottom_at": "Γ", "distance_to_the_next_conduction_band_eV": 0.94, "hole_mass_mₑ": 2.4, "hole_masses_by_direction_mₑ": {"at 8° from [10−1]": 1.1, "at 13° from [101]": 4.5, "along b": 7.5}, "hole_density_of_states_mass_mₑ": 3.7, "effective_density_of_valence_states_at_300_K_per_cm3": 1.8e+20, "valence_top_at": "Γ", "distance_to_the_next_valence_band_eV": 0.14}, "ground_state": {"method": "r²SCAN", "program": "our DFT code", "energy_above_hull_meV_per_atom": 3, "magnetic_order_without_4f_moments": "none"}, "run_times": {"this_property": ["Our DFT code, r²SCAN single point with band energies (11 atoms, 75 k-points, bands at 113 k-points): 36 s on 4 vCPUs (Intel Xeon).", "Our DFT code, r²SCAN single point with band energies, 4 runs (11 atoms, 75 k-points): from 15 s (bands at 320 k-points) to 23 s (bands at 283 k-points) on 16 vCPUs (Intel Xeon), summing to 70 s.", "BoltzTraP2, band interpolation and Boltzmann transport (11 atoms, 4 bands, 566 irreducible k-points): 14 s on 4 vCPUs (AMD EPYC).", "Together these used 22 vCPU-minutes."]}}